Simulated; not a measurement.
{"formula": "Sr2InMoO6", "space_group": "P2_1/c", "property": "band gap and magnetic moments under pressure", "method": {"name": "r²SCAN+U (U = 2.7 eV on Mo), from cells of slightly less and more volume with the shape and atoms relaxed, at 0 K", "program": "dft", "known_error": "In our tests of r²SCAN on nine mostly stiff crystals without moments, the gap's dE/d ln V was on average 1.0 eV from the measured one and its dE/dP 7 meV per GPa, though a soft crystal's error per GPa can be many times that, and those tests say nothing of a magnet's slopes."}, "notes": ["The remaining notes are on the crystal's structure and ground state.", "The gap in r²SCAN+U may be too narrow, but a U on Mo or W can also open a gap in a crystal that is really a metal.", "r²SCAN+U can choose the wrong magnetic order, or give one to a crystal that really has none.", "A U can give moments to a compound with one d electron that really has none, as it does the metal SrVO₃, and VO₂, whose ions really pair."], "structure": {"cell": {"a": 5.694, "b": 5.74, "c": 9.883, "beta": 124.66}, "sites": [["Sr", "4e", 0.2557, 0.0318, 0.7513], ["In", "2a", 0, 0, 0], ["Mo", "2d", 0.5, 0, 0.5], ["O", "4e", 0.189, 0.0196, 0.2585], ["O", "4e", 0.2663, 0.6988, 0.0321], ["O", "4e", 0.3343, 0.2213, 0.0402]], "relaxed_in": "r²SCAN+U (U = 2.7 eV on Mo)", "starting_structure": "a calculated one from the Alexandria database"}, "values": {"gap_slope_with_pressure_meV_per_GPa": -6.8, "gap_slope_with_log_volume_eV": 1.06, "least_direct_gap_slope_with_log_volume_eV": 1.15, "log_moment_slope_with_log_volume": 0.28, "hydrostatic_bulk_modulus_GPa": 156}, "ground_state": {"method": "r²SCAN+U", "program": "dft", "energy_above_hull_meV_per_atom": 8, "band_gap_eV": 1.18, "magnetic_order": "ferromagnetic"}, "notes_on_the_results": {"notes": ["With 2% less and more volume (steps of 0.02 in ln V), and the shape and atoms relaxed, in the same magnetic order, the pressure changes by +3.26 and −2.97 GPa, which is a bulk modulus of 156 GPa. Each 1% of volume changes a by 0.30%, b by 0.38% and c by 0.32%, and the angles too.", "The r²SCAN+U gap changes by −20 meV when squeezed and by +23 meV when stretched, so dE/d ln V is 1.06 eV and dE/dP is −6.8 meV per GPa.", "The least direct gap changes by −22 meV when squeezed and by +24 meV when stretched, so its dE/d ln V is 1.15 eV and its dE/dP is −7.4 meV per GPa.", "The integral of the spin density's size, which is 0.12 μB per atom, changes by −0.56% when squeezed and by +0.56% when stretched, so d ln m/d ln V is 0.28. The net moment doesn't change."]}, "run_times": {"this_property": ["r²SCAN+U relaxation in a fixed cell, 7 runs (20 atoms, 150 k-points, spin-polarised): from 43 s (2 steps) to 1.9 min (6 steps) on 16 vCPUs (AMD EPYC), summing to 7.7 min.", "r²SCAN+U single point with band energies, 3 runs (20 atoms, 150 k-points, bands at 60 k-points, spin-polarised): 36 to 56 s each on 16 vCPUs (AMD EPYC), summing to 2.2 min.", "Together these used 2.6 vCPU-hours."]}}